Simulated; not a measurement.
{"formula": "CoN", "space_group": "F-43m", "property": "magnetic moments under pressure", "method": {"name": "r²SCAN, from cells of slightly less and more volume with the shape and atoms relaxed, at 0 K", "program": "dft", "known_error": "In our tests of r²SCAN on three strongly magnetic metals, the net moment's fall with pressure was within 12% of the measured one in two of them, but three times too small in YFe₂, and in 29 crystals whose d ln m/d ln V was 1 or more, another meta-GGA found no magnetic order in half, and typically differed by a factor of two in the rest."}, "notes": ["The remaining notes are on the crystal's structure and ground state.", "r²SCAN can give a metal moments that are too large, or that the real one lacks, and can choose the wrong order.", "r²SCAN puts the magnetic metals Cr, Fe and Co too low in energy beside many of their compounds, so this crystal's energy above the hull may be too high."], "caution": "The crystal's structure or ground state is in some doubt; see the notes after the results.", "structure": {"cell": {"a": 4.252}, "sites": [["Co", "4a", 0, 0, 0], ["N", "4c", 0.25, 0.25, 0.25]], "relaxed_in": "r²SCAN", "starting_structure": "a calculated one from the Materials Project"}, "values": {"log_moment_slope_with_log_volume": 4.47, "hydrostatic_bulk_modulus_GPa": 197}, "ground_state": {"method": "r²SCAN", "program": "dft", "energy_above_hull_meV_per_atom": 119, "magnetic_order": "antiferromagnetic"}, "notes_on_the_results": {"notes": ["With 2% less and more volume (steps of 0.02 in ln V), and the shape and atoms relaxed, in the same magnetic order, the pressure changes by +4.12 and −3.74 GPa, which is a bulk modulus of 197 GPa.", "The integral of the spin density's size, which is 0.67 μB per atom, changes by −9.22% when squeezed and by +8.65% when stretched, so d ln m/d ln V is 4.47.", "The remaining notes are on the crystal's structure and ground state.", "In its magnetic order, a distortion strains the crystal by up to 1.9%, which is averaged out in the structure that is given."]}, "run_times": {"this_property": ["r²SCAN relaxation in a fixed cell, 5 runs (4 atoms, 5,324 k-points, spin-polarised, 1 step): 11 to 24 s each on 16 vCPUs, summing to 87 s."]}}